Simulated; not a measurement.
{"formula": "Sn2Ta2O7", "space_group": "Fd-3m", "property": "relaxed structure and ground state", "method": {"name": "PBE", "program": "dft", "in_general": "The crystal is relaxed with density functional theory in a plane-wave PAW code, using PBE, a GGA functional, with spin. DFT starts from a learned potential's guess (PET-MAD or PET-OMat) where that lies near the starting structure, and from the starting structure too where the guess goes far. A few collinear magnetic orders are tried wherever a moment survives, and the relaxation keeps the starting symmetry unless such an order lowers it. All this is at 0 K, for perfectly ordered crystals, without zero-point energy, spin–orbit coupling, a Hubbard U or long-range dispersion forces."}, "values": {"volume_Å3_per_atom": 14.0, "density_g_per_cm3": 7.67, "formation_energy_eV_per_atom": -2.206, "band_gap_eV": 1.54, "least_direct_gap_eV": 1.67, "magnetic_order": "none"}, "structure": {"origin_choice": 2, "cell": {"a": 10.719}, "sites": [["Sn", "16c", 0, 0, 0], ["Ta", "16d", 0.5, 0.5, 0.5], ["O", "8a", 0.125, 0.125, 0.125], ["O", "48f", 0.4382, 0.125, 0.125]], "relaxed_in": "PBE", "starting_structure": "a calculated one from the Materials Project", "before_relaxation": {"space_group": "Fd-3m", "origin_choice": 2, "cell": {"a": 10.729}, "sites": [["Sn", "16c", 0, 0, 0], ["Ta", "16d", 0.5, 0.5, 0.5], ["O", "8a", 0.125, 0.125, 0.125], ["O", "48f", 0.438, 0.125, 0.125]]}}, "notes_on_the_results": {"notes": ["Relaxed Sn₂Ta₂O₇: space group Fd-3m, 22 atoms in the primitive cell, 14.00 Å³ per atom, 7.67 g/cm³", "Neighbours: Sn has 8 O (2 at 2.32 and 6 at 2.77 Å, the nearest two 180° apart). Ta has 6 O at 2.01 Å [TaO₆ octahedron]. O1 has 4 Sn at 2.32 Å. O2 has 2 Ta at 2.01 Å (141° apart) and 2 Sn at 2.77 Å. The shortest Sn–Sn distance is 3.79 Å, Sn–Ta 3.79 Å and Ta–Ta 3.79 Å.", "Formation energy: −2.206 eV per atom, from grey Sn (space group Fd-3m), bcc Ta (space group Im-3m) and O₂ molecules.", "Magnetism: no moments survive from a start with parallel spins.", "Band gap (PBE): 1.54 eV, indirect, from L to Γ. The least direct gap is 1.67 eV, at L."]}, "run_times": {"this_calculation": ["PBE single point, 2 runs (22 atoms): 5 s (5×5×5 k-mesh) and 12 s (3×3×3 k-mesh, spin-polarised) on 4 vCPUs.", "PBE relaxation (22 atoms, 3×3×3 k-mesh, 5 steps): 6 s on 4 vCPUs (AMD EPYC).", "PBE single point with band energies, 2 runs (22 atoms, 3×3×3 k-mesh): 7 s (bands at 21 k-points) and 11 s (bands at 8 k-points) on 4 vCPUs.", "Together these used 2.7 vCPU-minutes."]}}